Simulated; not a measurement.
{"formula": "Ba2AgSb", "space_group": "Fm-3m", "property": "orbital make-up of the electronic states", "method": {"name": "r²SCAN+rVV10, with Löwdin's projections of the states", "program": "our DFT code", "known_error": "In our tests on 61 crystals, our DFT code and VASP agreed within 0.05 eV on a centre and 1 point on a share nine times in ten, but another choice of orbitals often changes a share by 10 to 60% of itself, and typically moves a centre by 0.1 eV, or by 0.3 for an early metal's d and 0.7 for a metal's p."}, "notes": ["Our DFT code projects the states on free atoms' orbitals, made orthogonal by Löwdin's method, and our own script averages over energy, so counts and shares are approximate.", "A shell's centre is the mean energy of the middle 80% of its filled states, over all its element's atoms, and its marks are the means around their 10% and 90% points. Its count includes its share of the bonds, so a formally empty shell has one too.", "Energies are from the valence-band top, and states are counted down to −12 eV, or −17 for Ba 5p, Sb 5s and Sb 5p. A shell may have gaps between its marks, so its centre is a mean and needn't be a level. Weight in a distant band can pull a mark far out, and the centre too.", "The shares of the highest filled and the lowest empty state are means over any states that are degenerate with them. Those within 0.3 eV can differ, since a flatter band nearby can outweigh that state.", "The rest of the states lies in shells that aren't named, such as most elements' outer s, or in no orbital, as between the atoms. Most metals' empty p shells aren't projected on, so their neighbours' counts and shares take in part of that weight.", "The empty d shell of Ba is projected on for the shares, and not for the counts.", "The d shell of Ba is wide enough to take in part of the neighbours' states, so its weight in the filled states can be too high.", "These states are calculated without spin–orbit coupling, which would split Ba 5p and Sb 5p."], "caution": "The crystal's structure or ground state is in some doubt; see the notes after the results.", "structure": {"cell": {"a": 8.259}, "sites": [["Ba", "8c", 0.25, 0.25, 0.25], ["Ag", "4a", 0, 0, 0], ["Sb", "4b", 0.5, 0.5, 0.5]], "relaxed_in": "r²SCAN+rVV10", "starting_structure": "a calculated one from the Alexandria database"}, "values": {"filled_shells": {"Ba 5p": {"electrons_per_atom": 6.0, "centre_eV": -14.09, "lower_mark_eV": -14.4, "upper_mark_eV": -13.8}, "Ag 4d": {"electrons_per_atom": 9.9, "centre_eV": -4.52, "lower_mark_eV": -4.6, "upper_mark_eV": -4.5}, "Sb 5s": {"electrons_per_atom": 1.8, "centre_eV": -8.52, "lower_mark_eV": -8.8, "upper_mark_eV": -8.0}, "Sb 5p": {"electrons_per_atom": 4.8, "centre_eV": -1.69, "lower_mark_eV": -3.1, "upper_mark_eV": -0.9}}, "shares_within_0.3_eV_of_the_valence_band_top_percent": {"Sb 5p": 44, "Ba 5d": 24, "Sb 5s": 2, "Ag 4d": 1, "the rest": 29}, "shares_within_0.3_eV_of_the_conduction_band_bottom_percent": {"Ba 5d": 74, "Sb 5s": 7, "Sb 5p": 4, "Ag 4d": 1, "the rest": 14}, "shares_of_the_highest_filled_state_percent": {"Sb 5p": 52, "Ba 5d": 18, "Sb 5s": 1, "the rest": 29}, "shares_of_the_lowest_empty_state_percent": {"Ba 5d": 74, "Sb 5s": 10, "the rest": 15}}, "ground_state": {"method": "r²SCAN+rVV10", "program": "our DFT code", "energy_above_hull_meV_per_atom": 48, "magnetic_order": "none"}, "notes_on_the_results": {"notes": ["The highest energy at which Ba 5p holds most of the states is −13.74 eV, and the next band begins 4.85 eV above that.", "The remaining notes are on the crystal's structure and ground state.", "In r²SCAN+rVV10, a gap as narrow as this crystal's is often half the real one, or less."]}, "run_times": {"this_property": ["Our DFT code, r²SCAN+rVV10 single point with density of states, 2 runs (4 atoms, 6×6×6 k-mesh, 12×12×12 k-mesh for the density of states): 13 to 14 s each on 4 vCPUs (AMD EPYC).", "Of these, the runs added for the analysis of the shells (methods run: r²SCAN+rVV10) used 52 vCPU-seconds.", "Of these, the runs added for the analysis of the band edges (methods run: r²SCAN+rVV10) used 56 vCPU-seconds.", "A calculation may also rest on runs that weren't added for it."]}}